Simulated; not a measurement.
{"formula": "La3MgPt", "space_group": "C2/m", "property": "Bader charges", "method": {"name": "r²SCAN, with Bader's analysis of the density", "program": "our DFT code", "known_error": "In our tests on over 100 crystals, our DFT code's and VASP's mean charges of an element differed by 0.01 e in the median, and by about 0.3 e at most, in perchlorates, where our DFT code's match a calculation with all the electrons."}, "notes": ["Sites are numbered by element in the order of the structure's list, and are given only where an element's atoms differ by 0.05 e or more.", "A Bader charge is not an oxidation state: in a salt it's usually smaller, and in an alloy it also counts how the atoms share the space.", "Our own script averages the atoms' charges, and gives any maximum of the density on a bond between two like atoms of a non-metal or metalloid to those atoms.", "Electrons between the atoms, as in an electride, count as an atom's unless the density has a maximum there.", "The values leave out spin–orbit coupling."], "structure": {"cell": {"a": 10.319, "b": 7.244, "c": 9.534, "beta": 120.95}, "sites": [["La", "4i", 0.0827, 0, 0.7625], ["La", "4i", 0.2968, 0, 0.1953], ["La", "4i", 0.2974, 0, 0.5877], ["Mg", "4g", 0, 0.3003, 0], ["Pt", "4h", 0, 0.2831, 0.5]], "relaxed_in": "r²SCAN", "starting_structure": "a calculated one from the Alexandria database"}, "values": {"mean_charges_e": {"La": 0.91, "Mg": -0.74, "Pt": -1.98}, "charges_of_unlike_sites_e": {"La1": 0.82, "La2": 0.83, "La3": 1.07}, "mean_basin_volumes_Å3": {"La": 29.4, "Mg": 32.7, "Pt": 31.9}}, "ground_state": {"method": "r²SCAN", "program": "our DFT code", "energy_above_hull_meV_per_atom": 70, "magnetic_order": "none"}, "run_times": {"this_property": ["Our DFT code, r²SCAN single point with Bader charges (10 atoms, 300 k-points): 18 s on 16 vCPUs (AMD EPYC)."]}}